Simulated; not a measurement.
{"formula": "Sr2MgPt7P3", "space_group": "I-4m2", "property": "electric field gradients and quadrupole couplings", "method": {"name": "r²SCAN", "program": "dft", "known_error": "In our tests on 74 crystals, 83 quadrupole couplings of various elements lay typically 10% from the measured ones, and within 25% four times in five, though small ones can be far off."}, "notes": ["The gradients are for atoms at rest. Vzz is the tensor's principal value of largest size. A coupling is the size of eQVzz/h, for the isotope's tabulated quadrupole moment Q (Stone, IAEA, INDC(NDS)-0833, 2021). A site's number counts its element's sites in the structure's order.", "Spin–orbit coupling is left out, which can move the gradients at and beside Pt. In our tests it moved some heavy elements' by next to nothing, and Bi's in Bi₂Se₃ by over half."], "caution": "Some of these results are doubtful; see the notes after them.", "values": {"sites": {"Sr": {"Vzz_1e21_V_per_m2": 2.0, "asymmetry": 0.2, "isotope": "87Sr", "quadrupole_coupling_size_MHz": 14.8, "highest_NQR_line_MHz": 2.45}, "Mg": {"Vzz_1e21_V_per_m2": 0.02}, "Pt1": {"Vzz_1e21_V_per_m2": null}, "Pt2": {"Vzz_1e21_V_per_m2": null}, "Pt3": {"Vzz_1e21_V_per_m2": null}, "Pt4": {"Vzz_1e21_V_per_m2": null}, "P1": {"Vzz_1e21_V_per_m2": 2.05, "asymmetry": 0.0}, "P2": {"Vzz_1e21_V_per_m2": 0.4, "asymmetry": 0.69}}}, "structure": {"cell": {"a": 4.099, "c": 27.047}, "sites": [["Sr", "4e", 0, 0, 0.1649], ["Mg", "2a", 0, 0, 0], ["Pt", "2b", 0, 0, 0.5], ["Pt", "4e", 0, 0, 0.2931], ["Pt", "4f", 0, 0.5, 0.0714], ["Pt", "4f", 0, 0.5, 0.5726], ["P", "2c", 0, 0.5, 0.25], ["P", "4e", 0, 0, 0.3801]], "relaxed_in": "r²SCAN", "starting_structure": "a calculated one, made by putting other elements into a structure from the Materials Project or the Crystallography Open Database and relaxing it with the learned potential PET-OMat"}, "ground_state": {"method": "r²SCAN", "program": "dft", "energy_above_hull_meV_per_atom": 0, "magnetic_order": "none"}, "notes_on_the_results": {"notes": ["In 10²¹ V/m², Vzz comes out as −4.05 (asymmetry 0.00) at Pt1, +43.1 (asymmetry 0.55) at Pt2, +4.0 (asymmetry 0.69) at Pt3 and −4.56 (asymmetry 0.24) at Pt4. That isn't given as a value, since it's what is left of large parts that cancel, on which our codes have disagreed.", "At Sr, P1 and P2, a coarser mesh of k-points may change the gradient by up to a quarter, or by 0.04 × 10²¹ V/m² where it is small.", "At Mg the asymmetry comes out as 0.00, with Vzz along c, and 25Mg's coupling and highest NQR line as 0.083 and 0.025 MHz. Only Vzz is given as a value, and it shows only that the gradient is near zero, since in a metal so small a one may be mostly the k-mesh's noise."]}, "run_times": {"this_property": ["r²SCAN single point with electric field gradients (13 atoms, 1,024 k-points): 27 s on 16 vCPUs (AMD EPYC).", "r²SCAN single point with electric field gradients (13 atoms, 400 k-points): 38 s on 4 vCPUs (AMD EPYC).", "Together these used 9.7 vCPU-minutes."]}}